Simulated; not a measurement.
{"formula": "Li3PSe4", "space_group": "P-43m", "property": "relaxed structure and formation energy", "method": {"name": "r²SCAN+rVV10", "program": "dft"}, "notes": ["A learned potential took the relaxation's first steps, and DFT finished it. No distortion of lower symmetry was looked for, except any that an order of spins or orbitals brings, so the crystal may be unstable against one.", "The hull is built from a list of measured and predicted phases of these elements, in the same method. Most of those were relaxed by a learned potential and then loosely by DFT, which in a few left the potential's cell as it was.", "The formation energy is relative to bcc Li, black P (measured enthalpies usually start from red P or else from white P, which lies higher) and trigonal Se.", "The gap in r²SCAN+rVV10 is typically 20 to 30% too narrow, by our tests."], "values": {"formation_energy_eV_per_atom": -0.853, "energy_above_hull_meV_per_atom": 57, "cohesive_energy_eV_per_atom": 3.25, "band_gap_eV": 2.29, "gap_is_direct": false, "least_direct_gap_eV": 2.39, "density_g_per_cm3": 2.57, "volume_Å3_per_atom": 29.72, "magnetic_order": "none", "dimensions_of_bonding": 3, "is_polar": false, "nearest_neighbours_Å": {"P–Se": 2.21, "Li–Se": 2.56}, "neighbours": {"Li": "4 Se at 2.56 Å [LiSe₄, with angles of 90 and 120°]", "P": "4 Se at 2.21 Å", "Se": "1 P at 2.21 Å and 3 Li at 2.56 Å"}, "lowest_mixture_of_other_formulas": [{"formula": "Li4P2Se6", "space_group": "P-3m1", "share_of_atoms": 0.75, "formation_energy_eV_per_atom": -0.858, "structure_is_by_analogy": true}, {"formula": "Li2Se", "space_group": "Fm-3m", "share_of_atoms": 0.188, "formation_energy_eV_per_atom": -1.42, "structure_is_from": "the Materials Project"}, {"formula": "Se", "share_of_atoms": 0.062}], "energy_above_that_mixture_meV_per_atom": 57}, "structure": {"cell": {"a": 6.195}, "sites": [["Li", "3c", 0, 0.5, 0.5], ["P", "1b", 0.5, 0.5, 0.5], ["Se", "4e", 0.2936, 0.2936, 0.2936]], "relaxed_in": "r²SCAN+rVV10", "before_relaxation": {"source": "a calculated one from the Open Quantum Materials Database", "space_group": "P-43m", "cell": {"a": 6.23}, "sites": [["Li", "3c", 0, 0.5, 0.5], ["P", "1b", 0.5, 0.5, 0.5], ["Se", "4e", 0.2932, 0.2932, 0.2932]]}}, "notes_on_the_results": {"notes": ["Through its 4 Se, Li shares edges with 2 P, and corners with 8 Li (Li–Se–Li 117°). Through its 4 Se, P shares edges with 6 Li.", "An estimate puts this formula's other structure higher. It rests on a stored DFT result in the DFT code's r²SCAN, shifted by a fit to the scale of the DFT code's r²SCAN+rVV10. Only the shift depends on a structure that a learned potential relaxed. The nearest is in space group I-43m, and is estimated to lie about 15 meV per atom higher.", "The relaxed crystal is itself among the listed phases, one from OQMD.", "No moments survive from a start with parallel spins.", "The band gap is indirect, from M to R. The least direct gap lies at R."], "on_the_method": {"known_error": "On compounds with a large volume per atom in our tests, it missed measured formation enthalpies by 0.06 eV per atom and volumes by 1.7% on average. Its competing phases and elements may have used any of our builds. Put on one zero, their energies agreed within 0.13 meV per atom in nine of ten, but about one magnetic run in fifty ended in another state."}}, "run_times": {"relaxation_and_ground_state": ["The learned potential PET-MAD, first guess at the structure, which DFT may not use (8 atoms): 13 s on 4 vCPUs (AMD EPYC).", "r²SCAN+rVV10 single point, 2 runs (8 atoms): 8 s (256 k-points) and 11 s (54 k-points, spin-polarised) on 4 vCPUs.", "r²SCAN+rVV10 relaxation (8 atoms, 54 k-points, 5 steps): 10 s on 4 vCPUs (Intel Xeon).", "r²SCAN+rVV10 single point with band energies, 2 runs (8 atoms, 54 k-points): 7 s (bands at 6 k-points) and 9 s (bands at 19 k-points) on 4 vCPUs (Intel Xeon).", "Together these used 3.9 vCPU-minutes."]}}